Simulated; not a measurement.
{"formula": "Ba5MgGa2", "space_group": "I4/mcm", "property": "electric field gradients and quadrupole couplings", "method": {"name": "r²SCAN", "program": "dft", "known_error": "In our tests on 74 crystals, none a known magnet or with a U, 83 quadrupole couplings lay typically 10% from the measured ones, but small ones can be far off, and in four salts with nearly degenerate d orbitals Fe's Mössbauer splittings were mostly 1.6 to 3 times too large."}, "notes": ["The gradients are for atoms at rest. Vzz is the tensor's principal value of largest size. A coupling is the size of eQVzz/h, for the isotope's tabulated quadrupole moment Q (Stone, IAEA, INDC(NDS)-0833, 2021). A site's number counts its element's sites in the structure's order."], "caution": "Some of these results are doubtful; see the notes after them.", "values": {"sites": {"Ba1": {"Vzz_1e21_V_per_m2": 7.05, "asymmetry": 0.04, "isotope": "137Ba", "quadrupole_coupling_size_MHz": 40.2, "highest_NQR_line_MHz": 20.1}, "Ba2": {"Vzz_1e21_V_per_m2": -5.75, "asymmetry": 0.17, "isotope": "137Ba", "quadrupole_coupling_size_MHz": 32.8, "highest_NQR_line_MHz": 16.5}, "Mg": {"Vzz_1e21_V_per_m2": -1.18, "asymmetry": 0.52, "isotope": "25Mg", "quadrupole_coupling_size_MHz": 5.69, "highest_NQR_line_MHz": 1.63}, "Ga": {"Vzz_1e21_V_per_m2": -5.57, "asymmetry": 0.12, "Vzz_axis": "at right angles to c (towards a neighbouring Ga)", "isotope": "69Ga", "quadrupole_coupling_size_MHz": 23.0, "highest_NQR_line_MHz": 11.5}}}, "structure": {"cell": {"a": 8.886, "c": 18.028}, "sites": [["Ba", "4c", 0, 0, 0], ["Ba", "16l", 0.1766, 0.6766, 0.1351], ["Mg", "4a", 0, 0, 0.25], ["Ga", "8h", 0.3991, 0.8991, 0]], "relaxed_in": "r²SCAN", "starting_structure": "a calculated one from the Alexandria database"}, "ground_state": {"method": "r²SCAN", "program": "dft", "energy_above_hull_meV_per_atom": 20, "magnetic_order": "ferromagnetic", "kind_of_order_is_decided_in_this_method": false}, "notes_on_the_results": {"notes": ["Among the atoms of Ga, Vzz lies along 4 different directions.", "By Löwdin's projections, Ga's p orbital along the axis of Vzz holds 0.83 electrons, and the two across it 0.76 each on average. These counts move charge from anions to cations, so they compare only between sites with like neighbours, and to about 0.03 electron. In our tests an imbalance of under 0.2 electron followed the gradient poorly.", "At Ba1, Ba2 and Mg, a coarser mesh of k-points may change the gradient by up to a quarter, or by 0.04 × 10²¹ V/m² where it is small.", "The gradients are those of the magnetic state, whose order, uneven filling of the orbitals or slight distortion can give a site a gradient or an asymmetry that the structure's symmetry forbids. Where it makes a site's atoms differ, the largest is given. Vzz runs from −5.57 to −4.87 at Ga, from +6.58 to +7.05 at Ba1, from −5.75 to −4.89 at Ba2 and from −1.18 to −1.06 at Mg. An NQR line leaves out the hyperfine field of that order, which would split it.", "The remaining notes are on the crystal's structure and ground state.", "The magnetic order is undecided, since the runs disagree on how the lowest states rank. DFT often gives a metal weak moments that the real one lacks, so this one's may not be real.", "In its magnetic order, a distortion strains the crystal by up to 0.3% and shifts atoms by up to 0.03 Å, which is averaged out in the structure that is given."]}, "run_times": {"this_property": ["r²SCAN single point with electric field gradients, with its SCF unconverged, 4 runs (32 atoms, spin-polarised): from 15 min (40 k-points) to 70 min (80 k-points) on 16 vCPUs (AMD EPYC), summing to 2.6 h.", "r²SCAN single point with electric field gradients, 2 runs (32 atoms, spin-polarised): 39 min (40 k-points) and 56 min (80 k-points) on 32 vCPUs.", "r²SCAN single point, with its SCF unconverged (32 atoms, 64 k-points, spin-polarised): 23 min on 16 vCPUs (AMD EPYC).", "r²SCAN single point (32 atoms, 64 k-points, spin-polarised): 30 min on 32 vCPUs (AMD EPYC).", "Together these used 113 vCPU-hours."]}}